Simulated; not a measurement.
{"formula": "SrMg2F6", "space_group": "P-31m", "property": "large polarons", "method": {"name": "r²SCAN, by Fröhlich's model and Feynman's solution of it, from the band masses, the Born charges and the vibrations at Γ", "program": "dft", "known_error": "In our tests on six simple semiconductors and halides, the electrons' coupling lay within 20% of the value that follows from measurements in five (listed by Devreese, arXiv:cond-mat/0004497) and was half of it in CuCl (whose measured phonon we took from memory), and holes, edges of d or f bands and compounds of Pb, Bi or Po weren't tested."}, "notes": ["Masses are in electron masses, at the polar phonons' energy from each band edge, and α is the Fröhlich coupling. The model leaves out short-range forces, which can trap a carrier whatever its α.", "Here k is in the reciprocal vectors of the cell that is given.", "The remaining notes are on the crystal's structure and ground state.", "The gap of a halide in r²SCAN is typically 25 to 35% too narrow, by our tests."], "values": {"electron_frohlich_coupling": 4.49, "electron_polaron_binding_meV": 227, "electron_polaron_mass_m_e": 1.7, "hole_frohlich_coupling": 18.9, "hole_polaron_binding_meV": null, "hole_polaron_mass_m_e": null, "mean_longitudinal_polar_phonon_meV": 47}, "structure": {"cell": {"a": 5.227, "c": 5.181}, "sites": [["Sr", "1a", 0, 0, 0], ["Mg", "2d", "1/3", "2/3", 0.5], ["F", "6k", 0.3681, 0, 0.2904]], "relaxed_in": "r²SCAN", "starting_structure": "a calculated one from the Alexandria database"}, "ground_state": {"method": "r²SCAN", "program": "dft", "energy_above_hull_meV_per_atom": 21, "magnetic_order": "none"}, "notes_on_the_results": {"notes": ["ε∞ is 1.96 and ε₀ is 6.00, and 1/ε∞ − 1/ε₀, as a mean over directions, is 0.344. The longitudinal polar modes that screen most lie between 20 and 71 meV. One mean stands for them only roughly.", "Electrons, at Γ: the conductivity mass is 0.55, and α uses ⟨√m⟩² = 0.55. Summed over the polar modes, α is 4.49, and with a mean phonon of 47 meV the length √(ħ/2mω) is 12.1 Å. The polaron is bound by 227 meV, and its mass is 1.7.", "Holes, at a point near k = (0.33, 0, 0): the conductivity mass is 10, and α uses ⟨√m⟩² = 9.9. Summed over the polar modes, α is 18.87, and with a mean phonon of 48 meV the length √(ħ/2mω) is 2.8 Å. The polaron is bound by 1940 meV, and its mass is 30000. With the band's anisotropy, the coupling adds to the polaron's mass, to first order, as α = 23.12 would in a round band. By direction and band, the masses run from about 4.5 to 36 or more, so one mass stands for them only roughly. The polaron's binding and mass count as no value, since so strongly coupled a carrier may well trap itself and hop, which a large polaron's model doesn't describe.", "Each band within 0.12 eV of an edge is calculated out to 0.4 Å⁻¹ from it, and interpolated smoothly between the calculated directions. The conductivity mass is from the carriers' mean squared speed in those bands, by Boltzmann's weights. Their kT is set to two fifths of the phonons' energy, so that a parabolic band's current would be carried at that energy.", "For the coupling and the range of masses, a band is taken as a parabola in each direction, which understates α and the polaron's mass where it flattens further out. Where it doesn't reach the phonons' energy, the parabola is fitted where it comes nearest to that, and is rough. In the coupling, a split-off band counts by its Boltzmann factor at 300 K, or is left out if it's over 0.04 eV away and flat in some direction. A polaron's mass is the conductivity mass times the factor that Feynman's whole solution gives for the ellipsoid that best fits its band."]}, "run_times": {"this_property": ["r²SCAN DFPT Γ-point phonons, permittivity and Born charges with their ground state (9 atoms, 81 k-points, further k-points of its own for the field's response): 14 s on 16 vCPUs (AMD EPYC).", "r²SCAN single point with band energies, 3 runs (9 atoms, 81 k-points): from 5 s (bands at 1 k-point) to 13 s (bands at 197 k-points) on 4 vCPUs (AMD EPYC), summing to 27 s.", "Together these used 5.5 vCPU-minutes."]}}